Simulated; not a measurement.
{"formula": "CsNb4Br11", "space_group": "Pmma", "property": "self-trapping of a carrier as a small polaron", "of": {"carrier": "electron"}, "method": {"name": "r²SCAN+rVV10 supercell at one k-point, searched from several distortions in PBEsol, with the carrier's self-interaction avoided by taking its energy from an orbital of the distorted, neutral cell and its forces from a run with a twentieth of it, and corrected for the cell's size", "program": "VASP 6.6.1, with our DFT code for the permittivities, and pydefect 0.10.1 for the correction", "known_error": "In 34 cases in oxides and halides, of which only three were free holes, it agreed with measurement on whether a carrier traps itself."}, "caution": "Some of these results are doubtful; see the notes after them.", "structure": {"cell": {"a": 16.961, "b": 7.289, "c": 7.014}, "sites": [["Cs", "2e", 0.25, 0, 0.4954], ["Nb", "4g", 0, 0.2934, 0], ["Nb", "4j", 0.1388, 0.5, 0.8787], ["Br", "2f", 0.25, 0.5, 0.584], ["Br", "4i", 0.0849, 0, 0.1379], ["Br", "4j", 0.0873, 0.5, 0.2224], ["Br", "4k", 0.25, 0.2623, 0.0137], ["Br", "8l", 0.0778, 0.245, 0.6777]], "relaxed_in": "r²SCAN+rVV10", "starting_structure": "a measured one from the Crystallography Open Database"}, "values": {"trapping_energy_eV": null}, "ground_state": {"method": "r²SCAN+rVV10", "program": "our DFT code", "energy_above_hull_meV_per_atom": 0, "magnetic_order": "none"}, "notes_on_the_results": {"notes": ["The supercell has 64 atoms, and its images lie 10.1 Å apart. In that cell, at one mean-value k-point, away from Γ, VASP relaxed two starting distortions with PBEsol. In r²SCAN+rVV10, at that k-point, the undistorted cell's lowest empty orbital is 88% on Nb and 12% on Br, counting only what lies within spheres about the atoms, which would miss much of it if it is s-like. The electron's level is the energy of the lowest empty orbital of the distorted, neutral cell.", "Self-trapping energy: not settled, since from one starting structure its level reached the other band edge, which a semilocal gap puts too near, and the method can't follow it there.", "No starting structure that finished left the electron localised.", "The remaining notes are on the crystal's structure and ground state.", "In r²SCAN+rVV10, a gap as narrow as this crystal's is often half the real one, or less."]}, "run_times": {"this_property": ["Our DFT code, r²SCAN single point (32 atoms, 12 k-points): 16 s on 4 vCPUs (AMD EPYC).", "Our DFT code, r²SCAN single point (32 atoms, 60 k-points): 17 s on 16 vCPUs (AMD EPYC).", "Our DFT code, r²SCAN single point with band energies, 2 runs (32 atoms, 36 k-points): 22 s (bands at 21 k-points) and 27 s (bands at 39 k-points) on 16 vCPUs (AMD EPYC).", "Our DFT code, r²SCAN DFPT permittivity and Born charges with their ground state (32 atoms, 12 k-points): 12 min on 16 vCPUs (Intel Xeon).", "Our DFT code, r²SCAN DFPT Γ-point phonons with their ground state (32 atoms, 12 k-points): 86 min on 16 vCPUs (AMD EPYC)."]}}